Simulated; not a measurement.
{"formula": "SrCaMnTiO6", "space_group": "P4mm", "property": "relaxed structure and formation energy", "method": {"name": "r²SCAN+U (U = 1.7 eV on Mn and 1.4 eV on Ti)", "program": "dft", "known_error": "On oxides and halides with a U in our tests, it missed measured formation enthalpies by 0.03 eV per atom and volumes by 1% on average. Its competing phases and elements may have used any of our builds. Put on one zero, their energies agreed within 0.13 meV per atom in nine of ten, but about one magnetic run in fifty ended in another state."}, "notes": ["A learned potential took the relaxation's first steps, and DFT finished it. No distortion of lower symmetry was looked for, except any that an order of spins or orbitals brings, so the crystal may be unstable against one.", "The hull is built from a list of measured and predicted phases of these elements, in the same method. Most of those were relaxed by a learned potential and then loosely by DFT, which in a few left the potential's cell as it was.", "The energies of the metals with a U, and of O₂, F₂ and Cl₂, each have a shift that is fitted to measured formation enthalpies.", "A label such as O1 counts that element's sites, in the structure's order.", "The formation energy is relative to fcc Sr (ferromagnetic in r²SCAN, unlike the real metal; the moments lower that metal by about 8 meV per Sr atom), fcc Ca, Mn's fitted energy, Ti's fitted energy and O₂'s fitted energy.", "The relaxed crystal is itself among the listed phases, one from the Materials Project.", "Its gap is called direct or indirect in the zone of the magnetic cell, which is twice as large as the crystal's primitive cell and folds its bands.", "In our tests on oxides, the gap in r²SCAN with a U missed measured ones by 0.5 eV on average, and was about as often too wide as too narrow.", "r²SCAN+U can choose the wrong magnetic order, or give one to a crystal that really has none."], "structure": {"cell": {"a": 3.828, "c": 7.648}, "sites": [["Sr", "1a", 0, 0, 0], ["Ca", "1a", 0, 0, 0.4844], ["Mn", "1b", 0.5, 0.5, 0.2483], ["Ti", "1b", 0.5, 0.5, 0.7403], ["O", "1b", 0.5, 0.5, 0.0047], ["O", "1b", 0.5, 0.5, 0.4922], ["O", "2c", 0.5, 0, 0.2566], ["O", "2c", 0.5, 0, 0.7441]], "relaxed_in": "r²SCAN+U (U = 1.7 eV on Mn and 1.4 eV on Ti)", "before_relaxation": {"source": "a calculated one from the Materials Project", "space_group": "P4mm", "cell": {"a": 3.877, "c": 7.742}, "sites": [["Sr", "1a", 0, 0, 0], ["Ca", "1a", 0, 0, 0.4847], ["Mn", "1b", 0.5, 0.5, 0.2482], ["Ti", "1b", 0.5, 0.5, 0.7395], ["O", "1b", 0.5, 0.5, 0.0059], ["O", "1b", 0.5, 0.5, 0.4956], ["O", "2c", 0.5, 0, 0.2607], ["O", "2c", 0.5, 0, 0.7465]]}}, "values": {"formation_energy_eV_per_atom": -2.965, "energy_above_hull_meV_per_atom": 42, "band_gap_eV": 0.71, "gap_is_direct": true, "least_direct_gap_eV": 0.71, "density_g_per_cm3": 4.84, "volume_Å3_per_atom": 11.21, "magnetic_order": "antiferromagnetic", "kind_of_order_is_decided_in_this_method": true, "net_moment_μB_per_formula_unit": 0.0, "dimensions_of_bonding": 3, "is_polar": true, "nearest_neighbours_Å": {"Mn–O": 1.86, "Ti–O": 1.9, "Ca–O": 2.59, "Sr–O": 2.71}, "neighbours": {"Sr": "12 O (4 at 2.71 and 8 at 2.74 Å) [SrO₁₂ cuboctahedron]", "Ca": "12 O (4 at 2.59, 4 at 2.71 and 4 at 2.76 Å) [CaO₁₂ cuboctahedron]", "Mn": "6 O (1 at 1.86, 1 at 1.87 and 4 at 1.91 Å) [MnO₆ octahedron]", "Ti": "6 O (1 at 1.90, 4 at 1.91 and 1 at 2.02 Å) [TiO₆ octahedron]", "O1": "1 Mn at 1.86 Å, 1 Ti at 2.02 Å (Mn–O–Ti 180°) and 4 Sr at 2.71 Å", "O2": "1 Mn at 1.87 Å, 1 Ti at 1.90 Å (Mn–O–Ti 180°) and 4 Ca at 2.71 Å", "O3": "2 Mn at 1.91 Å (176° apart), 2 Ca at 2.59 Å and 2 Sr at 2.74 Å", "O4": "2 Ti at 1.91 Å (178° apart), 2 Sr at 2.74 Å and 2 Ca at 2.76 Å"}, "shortest_distances_of_other_pairs_Å": {"Ca–Mn": 3.25, "Sr–Mn": 3.31, "Ca–Ti": 3.34, "Sr–Ti": 3.36, "Sr–Ca": 3.7, "Mn–Ti": 3.76, "Sr–Sr": 3.83, "Ca–Ca": 3.83, "Mn–Mn": 3.83, "Ti–Ti": 3.83}, "lowest_mixture_of_other_formulas": [{"formula": "Sr3MnTi2O9", "space_group": "P-3m1", "share_of_atoms": 0.5, "formation_energy_eV_per_atom": -3.16, "structure_is_from": "Alexandria"}, {"formula": "Ca2Mn3O8", "space_group": "C2/m", "share_of_atoms": 0.217, "formation_energy_eV_per_atom": -2.432, "structure_is_from": "the Materials Project"}, {"formula": "CaTiO3", "space_group": "Pnma", "share_of_atoms": 0.167, "formation_energy_eV_per_atom": -3.455, "structure_is_from": "the Materials Project"}, {"formula": "Ca2MnO4", "space_group": "I4_1/acd", "share_of_atoms": 0.117, "formation_energy_eV_per_atom": -2.784, "structure_is_from": "the Materials Project"}], "energy_above_that_mixture_meV_per_atom": 42}, "notes_on_the_results": {"notes": ["Through its 12 O, Sr shares faces with 4 Sr, 2 Ca, 4 Mn and 4 Ti, and corners with 4 Sr and 8 Ca. Through its 12 O, Ca shares faces with 2 Sr, 4 Ca, 4 Mn and 4 Ti, and corners with 8 Sr and 4 Ca. Through its 6 O, Mn shares faces with 4 Sr and 4 Ca, and corners with 4 Mn (Mn–O–Mn 176°) and 2 Ti. Through its 6 O, Ti shares faces with 4 Sr and 4 Ca, and corners with 2 Mn and 4 Ti (Ti–O–Ti 178°).", "Another structure of this formula, one from the Materials Project in space group P2_1, lies 31 meV per atom below the crystal. That structure has a formation energy of −2.996 eV per atom and 11.1 Å³ per atom, and is listed with 20 atoms in its primitive cell. On its own mesh of k-points, that structure's gap is 1.9 eV in r²SCAN+U (a full calculation may find another magnetic order, and a gap that differs by about 1 eV).", "Occupations of the d shells' natural orbitals, out of 1 for each spin, with U = 1.7 eV on Mn and 1.4 eV on Ti: Mn, majority 0.99 × 3, 0.47, 0.45 and minority 0.33, 0.30, 0.16 × 2, 0.15; Ti, 0.30, 0.28, 0.19 × 3 in both spins."]}, "run_times": {"relaxation_and_ground_state": ["The learned potential PET-OMat, first guess at the structure, which DFT may not use (10 atoms): 10 s on 4 vCPUs (AMD EPYC).", "r²SCAN+U single point, 22 runs: from 6 s (10 atoms, 192 k-points, light settings) to 35 s (10 atoms, 810 k-points, spin-polarised) on 4 vCPUs (AMD EPYC), summing to 6.2 min.", "r²SCAN+U single point, 6 runs (spin-polarised): from 14 s (20 atoms, 128 k-points, light settings) to 57 s (40 atoms, 64 k-points, light settings) on 16 vCPUs, summing to 3.3 min.", "r²SCAN+U search for the lowest filling of the orbitals (10 atoms, 32 k-points, spin-polarised, light settings): 7 s on 4 vCPUs (AMD EPYC).", "r²SCAN+U relaxation, 3 runs (spin-polarised): from 18 s (20 atoms, 100 k-points, 7 steps) to 38 s (40 atoms, 49 k-points, 7 steps) on 16 vCPUs (AMD EPYC), summing to 75 s.", "r²SCAN+U single point with band energies, 2 runs (20 atoms, 200 k-points, spin-polarised): 15 s (bands at 4 k-points) and 43 s (bands at 60 k-points) on 16 vCPUs (Intel Xeon).", "Together these used 1.9 vCPU-hours."]}}